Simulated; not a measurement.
{"formula": "Mg2NbPt3", "space_group": "P4/mmm", "property": "optical response and colour of a metal", "method": {"name": "r²SCAN", "program": "dft", "known_error": "In our tests on 21 metals, its reflectance near 633 nm missed the measured one by 4 percentage points in the median, but by 19 to 28 in copper, TiN and AuAl₂, and in an earlier test by 38 in VN."}, "notes": ["The spectrum is that of independent particles, without local fields or spin–orbit coupling. The free electrons' damping isn't calculated, but taken as 0.1 eV. The transitions between bands are smeared by 0.1 eV, and their lifetimes, which would smooth peaks and dips, are left out.", "A reflectance is a flat surface's at normal incidence, and the colour is that of its mirror reflection in daylight. They and ε are means over polarisations. The film is free-standing and has that mean ε, and the sunlight is AM1.5G. The sphere is far smaller than the wavelength, and a value for a range is a mean over photon energy.", "The lowest plasmon is taken as the first energy at which ε₁ rises through zero with an ε₂ under 2, or under 5 if that zero is sharp. The strongest peak of energy loss can lie far higher. Over 8 eV ε₁ often grazes zero, so the plasmon can be many eV wide, and another zero could have counted. Its energy hasn't been tested against measurement."], "values": {"unscreened_plasma_energy_of_free_electrons_eV": 5.92, "least_unscreened_plasma_energy_over_polarisations_eV": 5.84, "polarisation_of_plasmon_and_onset": "none, as they are those of the mean ε", "lowest_plasmon_eV": 16.19, "interband_onset_eV": null, "reflectance_percent": {"450 nm": 55, "550 nm": 57, "633 nm": 67, "650 nm": 68}, "permittivity_at_633_nm": {"ε1": -11, "ε2": 19}, "interband_ε2": {"0.5 eV": 36, "0.75 eV": 40, "1 eV": 37, "1.25 eV": 41, "1.5 eV": 38, "2 eV": 18, "3 eV": 14, "5 eV": 7.6}, "plasmonic_quality_−ε1/ε2_at_633_nm": 0.57, "colour_CIELAB": {"L*": 81, "a*": 6, "b*": 3, "C*": 7}, "sunlight_absorbed_by_an_opaque_piece_percent": 34, "daylight_through_a_10_nm_film_percent": 26, "width_of_hyperbolic_range_eV": 0.0, "absorption_of_a_small_sphere_in_water_um2_per_um3": {"400 to 700 nm": 16, "700 to 1350 nm": 3.5}, "mean_interband_ε2_from_800_to_2500_nm": 39}, "structure": {"cell": {"a": 2.903, "c": 11.177}, "sites": [["Mg", "2g", 0, 0, 0.3406], ["Nb", "1a", 0, 0, 0], ["Pt", "1d", 0.5, 0.5, 0.5], ["Pt", "2h", 0.5, 0.5, 0.1722]], "relaxed_in": "r²SCAN", "starting_structure": "a calculated one from the Alexandria database"}, "ground_state": {"method": "r²SCAN", "program": "dft", "energy_above_hull_meV_per_atom": 18, "magnetic_order": "none"}, "notes_on_the_results": {"notes": ["The free electrons' plasma energy is 5.92 eV (5.8 across c and 6.1 along c). The mean ε₁ first rises through zero at 10.33 eV, but with an ε₂ of 2.4 that is too damped to count as a plasmon. With such a loss a zero counts only if its width is under a fifth of its energy, and this one's width is 8.63 eV. The lowest zero that is sharp, or has little loss, is the plasmon at 16.19 eV.", "The mean ε₂ of the transitions between bands is already over 1 at 0.3 eV, the lowest energy that is looked at, so no onset is given. A clear window, in which it stays under 1 just above the plasmon, is looked for only where the plasmon lies under 5 eV.", "At 633 nm, by axis, ε is −8.7 + 22i across c and −15 + 13i along c. Depending on the polarisation, it reflects 64% across c and 74% along c, a contrast of 10 points.", "The absorption of a small sphere of it in water has no strong, clear peak between 0.5 and 5 eV, but rises to 64 μm² per μm³ by 5 eV. The sphere's plasmon needs ε₁ near −3.5 and a small ε₂.", "From 4.10 eV to 5.53 eV, ε₁ is negative for one polarisation and positive for another. But to count as hyperbolic it has to be larger in size than ε₂ in both, and no such range is 0.05 eV wide. Within that stretch it comes nearest at 4.48 eV, where ε is −3.3 + 9.1i across c and 2.0 + 7.0i along c."]}, "run_times": {"this_property": ["r²SCAN single point with independent-particle optics (6 atoms, 676 k-points, 338-point k-mesh for the optics, 94 bands, k·p interpolation between the k-points): 85 s on 4 vCPUs (AMD EPYC)."]}}